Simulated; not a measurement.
{"formula": "Tm2O2Se", "space_group": "P-3m1", "property": "refractive index and optical absorption", "method": {"name": "r²SCAN by independent particles, moved to HSE06's gap, without excitons, local fields, phonons or spin–orbit coupling", "program": "our DFT code", "known_error": "We have no test with 4f electrons held in the core, and in our tests on 54 other crystals with direct gaps over 1.2 eV, it missed the refractive index measured below the gap by 3% on average."}, "notes": ["The 4f electrons of Tm are held in the core, so every transition from or to them is missing, and the real crystal can absorb light below these onsets.", "The onsets share the error of HSE06's gap. In our tests on six semiconductors with 4f electrons in the core, HSE06's gap was narrower than the measured one, mostly an edge of absorption, by 0.35 eV on average and by up to 0.6.", "The remaining notes are on the crystal's structure and ground state.", "Tm is calculated as trivalent, with its 4f electrons held in the core, so their moment and levels are left out. Its PAW file is pslibrary's, regenerated with an added f projector that was set by agreement with VASP.", "Tm's empty 4f level may really lie below the conduction band, and narrow the gap.", "The gap in r²SCAN is usually too narrow, unless a real 4f level lies inside it."], "values": {"refractive_index_at_long_wavelengths": 2.24, "electronic_permittivity": 5.01, "refractive_index_at_589_nm": 2.31, "refractive_index_at_589_nm_by_polarisation": {"across c": 2.29, "along c": 2.33}, "birefringence_at_long_wavelengths": 0.035, "birefringence_at_589_nm": 0.036, "abbe_number": 26, "onset_of_direct_absorption_at_1_per_μm_eV": 4.16, "onset_above_band_gap_eV": 1.07, "onset_of_direct_absorption_at_10_per_μm_eV": 4.97, "direct_absorption_at_589_nm_per_μm": 0, "efficiency_of_an_ideal_solar_cell_0.5_μm_thick_by_direct_absorption_percent": 0.2}, "structure": {"cell": {"a": 3.754, "c": 6.691}, "sites": [["Tm", "2d", "1/3", "2/3", 0.2923], ["O", "2d", "1/3", "2/3", 0.6252], ["Se", "1a", 0, 0, 0]], "relaxed_in": "r²SCAN", "starting_structure": "a calculated one from the Materials Project"}, "ground_state": {"method": "r²SCAN", "program": "our DFT code", "energy_above_hull_meV_per_atom": 0, "magnetic_order_without_4f_moments": "none"}, "notes_on_the_results": {"notes": ["Every transition is moved up by 0.51 eV, which makes the least direct gap 3.18 eV, as in HSE06. The band gap in HSE06 is 3.09 eV, and without phonons nothing is absorbed between the two.", "The transition across r²SCAN's least direct gap, at Γ, is weak: its Kane energy 2|p|²/m is 0.03 eV, as a mean over polarisations (0.05 across c and 0.00 along c). That is summed over the 2 transitions within about 0.03 eV of the lowest. The first transition at that point whose mean Kane energy is 1 eV or more lies 0.99 eV higher.", "Direct absorption that is under 1 per μm, but can still matter in a thick piece, begins at the least direct gap of 3.18 eV.", "The polarisations' onsets lie close together: their spread, from where one reaches 1 per μm to where all do, is 0.03 eV.", "Up to 10 eV, the mean ε₂, smoothed by 0.1 eV, has a peak of 12 at 7.8 eV.", "Sunlight (AM1.5G) offers 1.4 mA/cm² above the band gap of 3.09 eV, of which a film 500 nm thick on a mirror, with no reflection at its front, absorbs 0.1 by direct transitions. With only the radiative loss of a perfect absorber with that gap, a film's efficiency would be 0.2%."]}, "run_times": {"this_property": ["Our DFT code, HSE06 single point (5 atoms, 144 k-points): 6 s on 16 vCPUs (AMD EPYC).", "Our DFT code, r²SCAN single point with independent-particle optics (5 atoms, 243 k-points, 53 bands, k·p interpolation between the k-points): 37 s on 4 vCPUs (Intel Xeon).", "Our DFT code, r²SCAN single point with independent-particle optics (5 atoms, 243 k-points, 1 k-point for the optics, 20 empty bands): 11 s on 4 vCPUs (Intel Xeon).", "Together these used 4.8 vCPU-minutes."]}}